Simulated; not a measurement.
{"material": "amorphous Ga₀.₇Ba₀.₃O₁.₃₅ on 4H-SiC", "family": "amorphous insulators on GaN and silicon carbide", "design": {"channel": "4H-SiC", "host": "Ga", "guest": "Ba", "share": 0.3, "nitrogen": 0}, "what": "one periodic stack of amorphous Ga₀.₇Ba₀.₃O₁.₃₅ and 4H-SiC(0001), with two interfaces", "formula": "Ba13Ga30C120H24O70Si120", "method": "Quenched from the melt with the learned potential PET-MAD, and partly relaxed in r²SCAN with the channel's inner planes held. The barriers use this stack's line-up, HSE06 edges for the channel, and dielectric-dependent PBE0 edges for the vibrating glass. The channel is two mirrored halves, whose backs are capped with hydrogen and face each other across a gap.", "check_against_measurements": {"summary": "Barriers for holes were compared with 18 photoemission values from three groups, mostly of simple oxides on GaN. A change of insulator within one group's values was 0.63 eV off, against 1.03 eV for predicting no change, but among the metal oxides alone it was hardly better than predicting no change. Barriers for electrons failed the same check (1.6 eV off, no better than no change), and oxynitrides, the interface's own dipole and the other properties are unchecked.", "properties": {"barrier for holes": {"bar": "missed, with an error in a change of 0.63 eV, where 0.5 was allowed and predicting no change gives 1.03", "least_change_taken_as_resolved": "0.65 eV"}}, "failed": {"barrier for electrons": "an error in a change of 1.63 eV, against a bar of 0.50 and 1.60 for predicting no change"}}, "known_limit": "Against 12 measured cases on GaN and SiC, ten of this method's conduction edges were within about 0.8 eV, as often high as low. MgO's was about 3 eV too low, and that of an oxide of Al and Ti 1.5 eV too high. So a change in the barrier for electrons between insulators was no better than predicting none.", "caveats": ["By our own rule, a cell is partly crystallised if its cations' strongest Bragg peak is over half a perfect crystal's. Glassy ones have 0.15 to 0.4 of it, and some lie between.", "The hybrid's gaps of these glasses can miss those of real films by about 2 eV either way. Silica's is 9.9 eV against a measured 8.9 (Afanas'ev and Stesmans, 2000), and MgO's barriers on GaN are 2.3 eV for holes and 0.1 for electrons, against a measured 1.2 and 2.8 (Supardan and colleagues, 2019)."], "quench_ps": 13.8, "partly_crystallised": false, "strongest_bragg_peak_of_the_cations": 0.198, "barriers_ev": {"electrons": -0.413, "holes": 2.341}, "r2scan_gap_at_one_k_point_ev": 2.054, "largest_force_left_ev_angstrom": 0.156, "structure_from_learned_potential": {"lattice_angstrom": [[9.228, 5.328, 0.0], [-9.228, 5.328, 0.0], [0.0, 0.0, 47.665]], "sites_fractional": [["Si", 0.9987, 0.5031, 0.5752], ["Si", 0.1708, 0.8369, 0.5758], ["Si", 0.0021, 0.0078, 0.5761], ["Si", 0.1721, 0.3401, 0.5739], ["Si", 0.329, 0.6664, 0.5768], ["Si", 0.3344, 0.1705, 0.5727], ["Si", 0.5056, 0.5016, 0.576], ["Si", 0.6679, 0.8393, 0.5768], ["Si", 0.5018, 0.003, 0.5732], ["Si", 0.669, 0.3343, 0.5751], ["Si", 0.8324, 0.6668, 0.5762], ["Si", 0.8418, 0.1725, 0.5741], ["C", 0.167, 0.6691, 0.5621], ["C", 0.335, 0.0016, 0.5611], ["C", 0.1665, 0.1705, 0.5609], ["C", 0.3393, 0.5058, 0.5627], ["C", 0.4984, 0.8326, 0.5627], ["C", 0.5036, 0.3366, 0.5611], ["C", 0.6684, 0.6722, 0.5629], ["C", 0.8338, 0.0018, 0.5619], ["C", 0.671, 0.1686, 0.5619], ["C", 0.8335, 0.5022, 0.5616], ["C", 0.0021, 0.8373, 0.5639], ["C", 0.0038, 0.3387, 0.5613], ["Si", 0.1668, 0.6671, 0.5225], ["Si", 0.3333, 0.9996, 0.5218], ["Si", 0.1659, 0.1671, 0.5219], ["Si", 0.3348, 0.5014, 0.5226], ["Si", 0.4994, 0.8323, 0.5226], ["Si", 0.501, 0.3346, 0.522], ["Si", 0.6669, 0.6679, 0.5229], ["Si", 0.8332, 0.9997, 0.5223], ["Si", 0.6675, 0.1672, 0.522], ["Si", 0.8332, 0.5006, 0.5223], ["Si", 0.0002, 0.8339, 0.5231], ["Si", 0.0004, 0.3342, 0.522], ["C", 0.1667, 0.5, 0.509], ["C", 0.3333, 0.8333, 0.509], ["C", 0.1667, 1.0, 0.509], ["C", 0.3333, 0.3333, 0.509], ["C", 0.5, 0.6667, 0.509], ["C", 0.5, 0.1667, 0.509], ["C", 0.6667, 0.5, 0.509], ["C", 0.8333, 0.8333, 0.509], ["C", 0.6667, 1.0, 0.509], ["C", 0.8333, 0.3333, 0.509], ["C", 0.0, 0.6667, 0.509], ["C", 0.0, 0.1667, 0.509], ["Si", 0.1667, 0.5, 0.4693], ["Si", 0.3333, 0.8333, 0.4693], ["Si", 0.1667, 1.0, 0.4693], ["Si", 0.3333, 0.3333, 0.4693], ["Si", 0.5, 0.6667, 0.4693], ["Si", 0.5, 0.1667, 0.4693], ["Si", 0.6667, 0.5, 0.4693], ["Si", 0.8333, 0.8333, 0.4693], ["Si", 0.6667, 1.0, 0.4693], ["Si", 0.8333, 0.3333, 0.4693], ["Si", 0.0, 0.6667, 0.4693], ["Si", 0.0, 0.1667, 0.4693], ["C", 0.1667, 0.6667, 0.456], ["C", 0.3333, 0.0, 0.456], ["C", 0.1667, 0.1667, 0.456], ["C", 0.3333, 0.5, 0.456], ["C", 0.5, 0.8333, 0.456], ["C", 0.5, 0.3333, 0.456], ["C", 0.6667, 0.6667, 0.456], ["C", 0.8333, 0.0, 0.456], ["C", 0.6667, 0.1667, 0.456], ["C", 0.8333, 0.5, 0.456], ["C", 0.0, 0.8333, 0.456], ["C", 0.0, 0.3333, 0.456], ["Si", 0.1667, 0.6667, 0.4164], ["Si", 0.3333, 0.0, 0.4164], ["Si", 0.1667, 0.1667, 0.4164], ["Si", 0.3333, 0.5, 0.4164], ["Si", 0.5, 0.8333, 0.4164], ["Si", 0.5, 0.3333, 0.4164], ["Si", 0.6667, 0.6667, 0.4164], ["Si", 0.8333, 0.0, 0.4164], ["Si", 0.6667, 0.1667, 0.4164], ["Si", 0.8333, 0.5, 0.4164], ["Si", 0.0, 0.8333, 0.4164], ["Si", 0.0, 0.3333, 0.4164], ["C", 1.0, 0.5, 0.4034], ["C", 0.1667, 0.8333, 0.4034], ["C", 0.0, 0.0, 0.4034], ["C", 0.1667, 0.3333, 0.4034], ["C", 0.3333, 0.6667, 0.4034], ["C", 0.3333, 0.1667, 0.4034], ["C", 0.5, 0.5, 0.4034], ["C", 0.6667, 0.8333, 0.4034], ["C", 0.5, 1.0, 0.4034], ["C", 0.6667, 0.3333, 0.4034], ["C", 0.8333, 0.6667, 0.4034], ["C", 0.8333, 0.1667, 0.4034], ["Si", 1.0, 0.5, 0.3636], ["Si", 0.1667, 0.8333, 0.3636], ["Si", 0.0, 0.0, 0.3636], ["Si", 0.1667, 0.3333, 0.3636], ["Si", 0.3333, 0.6667, 0.3636], ["Si", 0.3333, 0.1667, 0.3636], ["Si", 0.5, 0.5, 0.3636], ["Si", 0.6667, 0.8333, 0.3636], ["Si", 0.5, 1.0, 0.3636], ["Si", 0.6667, 0.3333, 0.3636], ["Si", 0.8333, 0.6667, 0.3636], ["Si", 0.8333, 0.1667, 0.3636], ["C", 0.1667, 0.6667, 0.3504], ["C", 0.3333, 0.0, 0.3504], ["C", 0.1667, 0.1667, 0.3504], ["C", 0.3333, 0.5, 0.3504], ["C", 0.5, 0.8333, 0.3504], ["C", 0.5, 0.3333, 0.3504], ["C", 0.6667, 0.6667, 0.3504], ["C", 0.8333, 0.0, 0.3504], ["C", 0.6667, 0.1667, 0.3504], ["C", 0.8333, 0.5, 0.3504], ["C", 0.0, 0.8333, 0.3504], ["C", 0.0, 0.3333, 0.3504], ["H", 0.1667, 0.6667, 0.328], ["H", 0.3333, 0.0, 0.328], ["H", 0.1667, 0.1667, 0.328], ["H", 0.3333, 0.5, 0.328], ["H", 0.5, 0.8333, 0.328], ["H", 0.5, 0.3333, 0.328], ["H", 0.6667, 0.6667, 0.328], ["H", 0.8333, 0.0, 0.328], ["H", 0.6667, 0.1667, 0.328], ["H", 0.8333, 0.5, 0.328], ["H", 0.0, 0.8333, 0.328], ["H", 0.0, 0.3333, 0.328], ["Si", 0.004, 0.5038, 0.9992], ["Si", 0.1684, 0.8354, 0.0006], ["Si", 0.0073, 0.002, 0.9989], ["Si", 0.1655, 0.3299, 0.0018], ["Si", 0.3328, 0.6693, 0.0021], ["Si", 0.3396, 0.1714, 0.0007], ["Si", 0.4968, 0.5025, 0.9994], ["Si", 0.6679, 0.8406, 0.9978], ["Si", 0.5001, 0.0046, 0.0015], ["Si", 0.6701, 0.3365, 0.9999], ["Si", 0.8384, 0.6713, 0.9976], ["Si", 0.8361, 0.1704, 0.9996], ["C", 0.1672, 0.6694, 0.0141], ["C", 0.3336, 0.0027, 0.0137], ["C", 0.1698, 0.1666, 0.0136], ["C", 0.3317, 0.5005, 0.0139], ["C", 0.502, 0.8367, 0.0132], ["C", 0.5033, 0.3388, 0.0131], ["C", 0.6682, 0.6707, 0.0106], ["C", 0.8379, 0.0023, 0.0118], ["C", 0.6691, 0.1695, 0.0139], ["C", 0.8367, 0.5043, 0.0121], ["C", 0.0014, 0.835, 0.0129], ["C", 0.0013, 0.3359, 0.013], ["Si", 0.1662, 0.6669, 0.0532], ["Si", 0.3332, 0.0004, 0.0531], ["Si", 0.1669, 0.1661, 0.0531], ["Si", 0.3331, 0.4999, 0.0532], ["Si", 0.501, 0.8341, 0.0529], ["Si", 0.5007, 0.3345, 0.0527], ["Si", 0.6673, 0.6677, 0.0517], ["Si", 0.834, 1.0, 0.0521], ["Si", 0.6674, 0.1673, 0.053], ["Si", 0.834, 0.501, 0.0522], ["Si", 0.9997, 0.8334, 0.0525], ["Si", 0.9998, 0.3338, 0.0527], ["C", 0.1667, 0.5, 0.0659], ["C", 0.3333, 0.8333, 0.0659], ["C", 0.1667, 1.0, 0.0659], ["C", 0.3333, 0.3333, 0.0659], ["C", 0.5, 0.6667, 0.0659], ["C", 0.5, 0.1667, 0.0659], ["C", 0.6667, 0.5, 0.0659], ["C", 0.8333, 0.8333, 0.0659], ["C", 0.6667, 1.0, 0.0659], ["C", 0.8333, 0.3333, 0.0659], ["C", 0.0, 0.6667, 0.0659], ["C", 0.0, 0.1667, 0.0659], ["Si", 0.1667, 0.5, 0.1056], ["Si", 0.3333, 0.8333, 0.1056], ["Si", 0.1667, 1.0, 0.1056], ["Si", 0.3333, 0.3333, 0.1056], ["Si", 0.5, 0.6667, 0.1056], ["Si", 0.5, 0.1667, 0.1056], ["Si", 0.6667, 0.5, 0.1056], ["Si", 0.8333, 0.8333, 0.1056], ["Si", 0.6667, 1.0, 0.1056], ["Si", 0.8333, 0.3333, 0.1056], ["Si", 0.0, 0.6667, 0.1056], ["Si", 0.0, 0.1667, 0.1056], ["C", 0.1667, 0.6667, 0.1189], ["C", 0.3333, 0.0, 0.1189], ["C", 0.1667, 0.1667, 0.1189], ["C", 0.3333, 0.5, 0.1189], ["C", 0.5, 0.8333, 0.1189], ["C", 0.5, 0.3333, 0.1189], ["C", 0.6667, 0.6667, 0.1189], ["C", 0.8333, 0.0, 0.1189], ["C", 0.6667, 0.1667, 0.1189], ["C", 0.8333, 0.5, 0.1189], ["C", 0.0, 0.8333, 0.1189], ["C", 0.0, 0.3333, 0.1189], ["Si", 0.1667, 0.6667, 0.1585], ["Si", 0.3333, 0.0, 0.1585], ["Si", 0.1667, 0.1667, 0.1585], ["Si", 0.3333, 0.5, 0.1585], ["Si", 0.5, 0.8333, 0.1585], ["Si", 0.5, 0.3333, 0.1585], ["Si", 0.6667, 0.6667, 0.1585], ["Si", 0.8333, 0.0, 0.1585], ["Si", 0.6667, 0.1667, 0.1585], ["Si", 0.8333, 0.5, 0.1585], ["Si", 0.0, 0.8333, 0.1585], ["Si", 0.0, 0.3333, 0.1585], ["C", 1.0, 0.5, 0.1716], ["C", 0.1667, 0.8333, 0.1716], ["C", 0.0, 0.0, 0.1716], ["C", 0.1667, 0.3333, 0.1716], ["C", 0.3333, 0.6667, 0.1716], ["C", 0.3333, 0.1667, 0.1716], ["C", 0.5, 0.5, 0.1716], ["C", 0.6667, 0.8333, 0.1716], ["C", 0.5, 1.0, 0.1716], ["C", 0.6667, 0.3333, 0.1716], ["C", 0.8333, 0.6667, 0.1716], ["C", 0.8333, 0.1667, 0.1716], ["Si", 1.0, 0.5, 0.2113], ["Si", 0.1667, 0.8333, 0.2113], ["Si", 0.0, 0.0, 0.2113], ["Si", 0.1667, 0.3333, 0.2113], ["Si", 0.3333, 0.6667, 0.2113], ["Si", 0.3333, 0.1667, 0.2113], ["Si", 0.5, 0.5, 0.2113], ["Si", 0.6667, 0.8333, 0.2113], ["Si", 0.5, 1.0, 0.2113], ["Si", 0.6667, 0.3333, 0.2113], ["Si", 0.8333, 0.6667, 0.2113], ["Si", 0.8333, 0.1667, 0.2113], ["C", 0.1667, 0.6667, 0.2245], ["C", 0.3333, 0.0, 0.2245], ["C", 0.1667, 0.1667, 0.2245], ["C", 0.3333, 0.5, 0.2245], ["C", 0.5, 0.8333, 0.2245], ["C", 0.5, 0.3333, 0.2245], ["C", 0.6667, 0.6667, 0.2245], ["C", 0.8333, 0.0, 0.2245], ["C", 0.6667, 0.1667, 0.2245], ["C", 0.8333, 0.5, 0.2245], ["C", 0.0, 0.8333, 0.2245], ["C", 0.0, 0.3333, 0.2245], ["H", 0.1667, 0.6667, 0.247], ["H", 0.3333, 0.0, 0.247], ["H", 0.1667, 0.1667, 0.247], ["H", 0.3333, 0.5, 0.247], ["H", 0.5, 0.8333, 0.247], ["H", 0.5, 0.3333, 0.247], ["H", 0.6667, 0.6667, 0.247], ["H", 0.8333, 0.0, 0.247], ["H", 0.6667, 0.1667, 0.247], ["H", 0.8333, 0.5, 0.247], ["H", 0.0, 0.8333, 0.247], ["H", 0.0, 0.3333, 0.247], ["O", 0.9554, 0.9276, 0.8476], ["O", 0.9036, 0.2867, 0.7962], ["O", 0.6713, 0.3302, 0.6091], ["Ga", 0.1915, 0.1573, 0.9438], ["Ga", 0.3042, 0.6418, 0.7473], ["O", 0.3859, 0.2336, 0.7428], ["O", 0.668, 0.3331, 0.966], ["Ga", 0.6841, 0.0351, 0.6257], ["O", 0.2945, 0.4721, 0.7361], ["O", 0.6812, 0.8476, 0.8791], ["O", 0.4416, 0.5354, 0.8793], ["O", 0.1056, 0.8078, 0.7605], ["Ga", 0.7239, 0.6284, 0.6937], ["O", 0.7393, 0.3749, 0.75], ["O", 0.1661, 0.8271, 0.966], ["O", 0.1569, 0.1531, 0.6556], ["O", 0.1708, 0.8845, 0.6965], ["O", 0.3627, 0.0389, 0.6542], ["O", 0.5196, 0.4989, 0.6104], ["Ga", 0.0478, 0.6665, 0.7876], ["O", 0.0379, 0.0044, 0.9642], ["Ga", 0.1979, 0.5838, 0.8405], ["Ga", 0.1707, 0.669, 0.9451], ["O", 0.1462, 0.2542, 0.7742], ["O", 0.2399, 0.4865, 0.8116], ["Ga", 0.0889, 0.3923, 0.7841], ["Ba", 0.486, 0.6393, 0.6503], ["O", 0.3576, 0.7418, 0.857], ["O", 0.3115, 0.6641, 0.6121], ["Ba", 0.7008, 0.9862, 0.8159], ["Ba", 0.6231, 0.4686, 0.8419], ["O", 0.125, 0.6285, 0.6653], ["Ga", 0.3023, 0.4835, 0.9494], ["O", 0.4728, 0.5047, 0.9652], ["Ba", 0.3564, 0.0124, 0.7718], ["O", 0.5092, 0.0032, 0.6083], ["Ga", 0.6705, 0.4759, 0.6292], ["O", 0.6842, 0.1139, 0.6593], ["Ba", 0.2073, 0.8978, 0.8681], ["O", 0.6951, 0.7775, 0.6855], ["O", 0.3206, 0.6594, 0.9677], ["Ga", 0.2545, 0.4638, 0.8913], ["Ga", 0.4337, 0.6016, 0.8001], ["O", 0.2381, 0.5613, 0.9216], ["Ga", 0.3303, 0.1877, 0.6418], ["O", 0.8875, 0.6804, 0.8012], ["Ga", 0.2607, 0.7823, 0.6876], ["Ga", 0.3483, 0.8845, 0.6312], ["O", 0.8192, 0.6533, 0.6102], ["Ga", 0.0501, 0.8447, 0.7261], ["O", 0.4507, 0.7311, 0.7737], ["O", 0.9942, 0.5034, 0.6091], ["O", 0.8527, 0.6846, 0.9632], ["Ba", 0.8956, 0.4362, 0.6933], ["O", 0.02, 0.002, 0.7305], ["O", 0.0172, 0.5123, 0.965], ["O", 0.3508, 0.7758, 0.7204], ["Ga", 0.5139, 0.7158, 0.8627], ["Ba", 0.6372, 0.9631, 0.7088], ["Ba", 0.8381, 0.4201, 0.9202], ["O", 0.3255, 0.1642, 0.6056], ["O", 0.6195, 0.0697, 0.7744], ["Ga", 0.5216, 0.1873, 0.9434], ["O", 0.8895, 0.1799, 0.7401], ["O", 0.1771, 0.355, 0.6082], ["O", 0.8543, 0.173, 0.6091], ["O", 0.7773, 0.6224, 0.8783], ["Ga", 0.0115, 0.8224, 0.9393], ["O", 0.1196, 0.4254, 0.8647], ["Ga", 0.9851, 0.8779, 0.811], ["O", 0.8834, 0.676, 0.7167], ["Ga", 0.6677, 0.0268, 0.9484], ["O", 0.3518, 0.1778, 0.9659], ["O", 0.5114, 0.3243, 0.6557], ["O", 0.1817, 0.9908, 0.8125], ["O", 0.1688, 0.3137, 0.9671], ["Ga", 0.0489, 0.203, 0.6302], ["Ba", 0.6452, 0.6514, 0.9246], ["Ga", 0.9754, 0.0864, 0.7592], ["O", 0.661, 0.8592, 0.9632], ["O", 0.0544, 0.3444, 0.6564], ["Ba", 0.165, 0.2086, 0.8334], ["O", 0.1851, 0.8425, 0.6105], ["Ba", 0.7249, 0.6611, 0.7608], ["O", 0.9187, 0.873, 0.9131], ["Ga", 0.5742, 0.3224, 0.7277], ["O", 0.6315, 0.1237, 0.9213], ["O", 0.4719, 0.4593, 0.7872], ["Ga", 0.8427, 0.8188, 0.8772], ["Ga", 0.3432, 0.3628, 0.7587], ["O", 0.5832, 0.4916, 0.7168], ["O", 0.8329, 0.1704, 0.9656], ["O", 0.5974, 0.2016, 0.7036], ["Ga", 0.1245, 0.5159, 0.6344], ["O", 0.2661, 0.3297, 0.9172], ["O", 0.3717, 0.2274, 0.8603], ["Ga", 0.5494, 0.1732, 0.6662], ["O", 0.8902, 0.955, 0.788], ["O", 0.0008, 0.0257, 0.6103], ["Ba", 0.1503, 0.2478, 0.7021], ["O", 0.5003, 0.0153, 0.9672], ["Ga", 0.7793, 0.2368, 0.7644], ["Ba", 0.9946, 0.8339, 0.6484], ["O", 0.0765, 0.7138, 0.9178], ["O", 0.1163, 0.6754, 0.8233], ["O", 0.5464, 0.328, 0.9163], ["O", 0.6648, 0.859, 0.6119], ["O", 0.4141, 0.8305, 0.6625], ["O", 0.7723, 0.5543, 0.6629], ["Ga", 0.3753, 0.2492, 0.8976], ["O", 0.5736, 0.6926, 0.8266], ["O", 0.114, 0.5559, 0.7653], ["O", 0.2431, 0.0724, 0.9149]]}, "structure_after_r2scan": {"lattice_angstrom": [[9.228, 5.328, 0.0], [-9.228, 5.328, 0.0], [0.0, 0.0, 47.665]], "sites_fractional": [["Si", 0.9989, 0.5012, 0.5751], ["Si", 0.1682, 0.8331, 0.5754], ["Si", 0.9989, 0.001, 0.5751], ["Si", 0.1677, 0.3374, 0.5749], ["Si", 0.333, 0.6699, 0.5758], ["Si", 0.3324, 0.1688, 0.5733], ["Si", 0.5037, 0.4971, 0.5762], ["Si", 0.6667, 0.8365, 0.5761], ["Si", 0.5004, 0.0009, 0.5732], ["Si", 0.6685, 0.3311, 0.5746], ["Si", 0.8296, 0.662, 0.5762], ["Si", 0.8378, 0.1684, 0.5736], ["C", 0.1666, 0.6669, 0.5618], ["C", 0.3333, 0.0006, 0.5616], ["C", 0.1642, 0.1687, 0.5615], ["C", 0.3367, 0.5025, 0.5636], ["C", 0.4999, 0.8335, 0.5617], ["C", 0.5021, 0.3332, 0.5612], ["C", 0.6661, 0.6685, 0.563], ["C", 0.833, 0.9993, 0.5614], ["C", 0.6687, 0.1657, 0.5614], ["C", 0.8332, 0.4998, 0.5615], ["C", 0.9993, 0.8325, 0.5635], ["C", 0.0019, 0.3361, 0.5615], ["Si", 0.1665, 0.6666, 0.5224], ["Si", 0.3332, 0.9997, 0.522], ["Si", 0.1656, 0.1672, 0.5221], ["Si", 0.3342, 0.5005, 0.5228], ["Si", 0.4999, 0.8328, 0.5222], ["Si", 0.5008, 0.3339, 0.5221], ["Si", 0.6664, 0.6671, 0.5229], ["Si", 0.833, 0.9993, 0.5221], ["Si", 0.667, 0.1665, 0.5219], ["Si", 0.8334, 0.5002, 0.5223], ["Si", 0.9996, 0.8327, 0.5229], ["Si", 0.0004, 0.3338, 0.522], ["C", 0.1667, 0.5, 0.509], ["C", 0.3333, 0.8333, 0.509], ["C", 0.1667, 1.0, 0.509], ["C", 0.3333, 0.3333, 0.509], ["C", 0.5, 0.6667, 0.509], ["C", 0.5, 0.1667, 0.509], ["C", 0.6667, 0.5, 0.509], ["C", 0.8333, 0.8333, 0.509], ["C", 0.6667, 1.0, 0.509], ["C", 0.8333, 0.3333, 0.509], ["C", 0.0, 0.6667, 0.509], ["C", 0.0, 0.1667, 0.509], ["Si", 0.1667, 0.5, 0.4693], ["Si", 0.3333, 0.8333, 0.4693], ["Si", 0.1667, 1.0, 0.4693], ["Si", 0.3333, 0.3333, 0.4693], ["Si", 0.5, 0.6667, 0.4693], ["Si", 0.5, 0.1667, 0.4693], ["Si", 0.6667, 0.5, 0.4693], ["Si", 0.8333, 0.8333, 0.4693], ["Si", 0.6667, 1.0, 0.4693], ["Si", 0.8333, 0.3333, 0.4693], ["Si", 0.0, 0.6667, 0.4693], ["Si", 0.0, 0.1667, 0.4693], ["C", 0.1667, 0.6667, 0.456], ["C", 0.3333, 0.0, 0.456], ["C", 0.1667, 0.1667, 0.456], ["C", 0.3333, 0.5, 0.456], ["C", 0.5, 0.8333, 0.456], ["C", 0.5, 0.3333, 0.456], ["C", 0.6667, 0.6667, 0.456], ["C", 0.8333, 0.0, 0.456], ["C", 0.6667, 0.1667, 0.456], ["C", 0.8333, 0.5, 0.456], ["C", 0.0, 0.8333, 0.456], ["C", 0.0, 0.3333, 0.456], ["Si", 0.1667, 0.6667, 0.4164], ["Si", 0.3333, 0.0, 0.4164], ["Si", 0.1667, 0.1667, 0.4164], ["Si", 0.3333, 0.5, 0.4164], ["Si", 0.5, 0.8333, 0.4164], ["Si", 0.5, 0.3333, 0.4164], ["Si", 0.6667, 0.6667, 0.4164], ["Si", 0.8333, 0.0, 0.4164], ["Si", 0.6667, 0.1667, 0.4164], ["Si", 0.8333, 0.5, 0.4164], ["Si", 0.0, 0.8333, 0.4164], ["Si", 0.0, 0.3333, 0.4164], ["C", 1.0, 0.5, 0.4034], ["C", 0.1667, 0.8333, 0.4034], ["C", 0.0, 0.0, 0.4034], ["C", 0.1667, 0.3333, 0.4034], ["C", 0.3333, 0.6667, 0.4034], ["C", 0.3333, 0.1667, 0.4034], ["C", 0.5, 0.5, 0.4034], ["C", 0.6667, 0.8333, 0.4034], ["C", 0.5, 1.0, 0.4034], ["C", 0.6667, 0.3333, 0.4034], ["C", 0.8333, 0.6667, 0.4034], ["C", 0.8333, 0.1667, 0.4034], ["Si", 1.0, 0.5, 0.3636], ["Si", 0.1667, 0.8333, 0.3636], ["Si", 0.0, 0.0, 0.3636], ["Si", 0.1667, 0.3333, 0.3636], ["Si", 0.3333, 0.6667, 0.3636], ["Si", 0.3333, 0.1667, 0.3636], ["Si", 0.5, 0.5, 0.3636], ["Si", 0.6667, 0.8333, 0.3636], ["Si", 0.5, 1.0, 0.3636], ["Si", 0.6667, 0.3333, 0.3636], ["Si", 0.8333, 0.6667, 0.3636], ["Si", 0.8333, 0.1667, 0.3636], ["C", 0.1667, 0.6667, 0.3504], ["C", 0.3333, 0.0, 0.3504], ["C", 0.1667, 0.1667, 0.3504], ["C", 0.3333, 0.5, 0.3504], ["C", 0.5, 0.8333, 0.3504], ["C", 0.5, 0.3333, 0.3504], ["C", 0.6667, 0.6667, 0.3504], ["C", 0.8333, 0.0, 0.3504], ["C", 0.6667, 0.1667, 0.3504], ["C", 0.8333, 0.5, 0.3504], ["C", 0.0, 0.8333, 0.3504], ["C", 0.0, 0.3333, 0.3504], ["H", 0.1667, 0.6667, 0.328], ["H", 0.3333, 0.0, 0.328], ["H", 0.1667, 0.1667, 0.328], ["H", 0.3333, 0.5, 0.328], ["H", 0.5, 0.8333, 0.328], ["H", 0.5, 0.3333, 0.328], ["H", 0.6667, 0.6667, 0.328], ["H", 0.8333, 0.0, 0.328], ["H", 0.6667, 0.1667, 0.328], ["H", 0.8333, 0.5, 0.328], ["H", 0.0, 0.8333, 0.328], ["H", 0.0, 0.3333, 0.328], ["Si", 0.0017, 0.4997, 0.0001], ["Si", 0.1656, 0.8323, 0.0005], ["Si", 0.0036, 0.998, 0.9989], ["Si", 0.1627, 0.3264, 0.0016], ["Si", 0.3314, 0.6688, 0.0023], ["Si", 0.3371, 0.168, 0.0005], ["Si", 0.4954, 0.4997, 0.9997], ["Si", 0.6657, 0.835, 0.9981], ["Si", 0.498, 0.0013, 0.0016], ["Si", 0.6682, 0.3337, 0.9993], ["Si", 0.8367, 0.6687, 0.9978], ["Si", 0.8334, 0.1663, 0.9995], ["C", 0.1654, 0.6672, 0.0142], ["C", 0.3317, 0.9997, 0.0136], ["C", 0.1676, 0.1636, 0.0134], ["C", 0.3298, 0.4987, 0.0136], ["C", 0.5007, 0.8344, 0.0133], ["C", 0.5018, 0.3358, 0.0127], ["C", 0.6665, 0.667, 0.0109], ["C", 0.8354, 0.9991, 0.0117], ["C", 0.6672, 0.1672, 0.0135], ["C", 0.8343, 0.501, 0.012], ["C", 0.9996, 0.8326, 0.0129], ["C", 0.9988, 0.3316, 0.0132], ["Si", 0.166, 0.6668, 0.0533], ["Si", 0.3327, 0.9998, 0.0531], ["Si", 0.1666, 0.1655, 0.053], ["Si", 0.3326, 0.4995, 0.0531], ["Si", 0.5006, 0.8337, 0.0529], ["Si", 0.5006, 0.334, 0.0526], ["Si", 0.6669, 0.6669, 0.0519], ["Si", 0.8337, 0.9994, 0.0521], ["Si", 0.6671, 0.1671, 0.0528], ["Si", 0.8333, 0.5003, 0.0522], ["Si", 0.9995, 0.833, 0.0526], ["Si", 0.9993, 0.3328, 0.0528], ["C", 0.1667, 0.5, 0.0659], ["C", 0.3333, 0.8333, 0.0659], ["C", 0.1667, 1.0, 0.0659], ["C", 0.3333, 0.3333, 0.0659], ["C", 0.5, 0.6667, 0.0659], ["C", 0.5, 0.1667, 0.0659], ["C", 0.6667, 0.5, 0.0659], ["C", 0.8333, 0.8333, 0.0659], ["C", 0.6667, 1.0, 0.0659], ["C", 0.8333, 0.3333, 0.0659], ["C", 0.0, 0.6667, 0.0659], ["C", 0.0, 0.1667, 0.0659], ["Si", 0.1667, 0.5, 0.1056], ["Si", 0.3333, 0.8333, 0.1056], ["Si", 0.1667, 1.0, 0.1056], ["Si", 0.3333, 0.3333, 0.1056], ["Si", 0.5, 0.6667, 0.1056], ["Si", 0.5, 0.1667, 0.1056], ["Si", 0.6667, 0.5, 0.1056], ["Si", 0.8333, 0.8333, 0.1056], ["Si", 0.6667, 1.0, 0.1056], ["Si", 0.8333, 0.3333, 0.1056], ["Si", 0.0, 0.6667, 0.1056], ["Si", 0.0, 0.1667, 0.1056], ["C", 0.1667, 0.6667, 0.1189], ["C", 0.3333, 0.0, 0.1189], ["C", 0.1667, 0.1667, 0.1189], ["C", 0.3333, 0.5, 0.1189], ["C", 0.5, 0.8333, 0.1189], ["C", 0.5, 0.3333, 0.1189], ["C", 0.6667, 0.6667, 0.1189], ["C", 0.8333, 0.0, 0.1189], ["C", 0.6667, 0.1667, 0.1189], ["C", 0.8333, 0.5, 0.1189], ["C", 0.0, 0.8333, 0.1189], ["C", 0.0, 0.3333, 0.1189], ["Si", 0.1667, 0.6667, 0.1585], ["Si", 0.3333, 0.0, 0.1585], ["Si", 0.1667, 0.1667, 0.1585], ["Si", 0.3333, 0.5, 0.1585], ["Si", 0.5, 0.8333, 0.1585], ["Si", 0.5, 0.3333, 0.1585], ["Si", 0.6667, 0.6667, 0.1585], ["Si", 0.8333, 0.0, 0.1585], ["Si", 0.6667, 0.1667, 0.1585], ["Si", 0.8333, 0.5, 0.1585], ["Si", 0.0, 0.8333, 0.1585], ["Si", 0.0, 0.3333, 0.1585], ["C", 1.0, 0.5, 0.1716], ["C", 0.1667, 0.8333, 0.1716], ["C", 0.0, 0.0, 0.1716], ["C", 0.1667, 0.3333, 0.1716], ["C", 0.3333, 0.6667, 0.1716], ["C", 0.3333, 0.1667, 0.1716], ["C", 0.5, 0.5, 0.1716], ["C", 0.6667, 0.8333, 0.1716], ["C", 0.5, 1.0, 0.1716], ["C", 0.6667, 0.3333, 0.1716], ["C", 0.8333, 0.6667, 0.1716], ["C", 0.8333, 0.1667, 0.1716], ["Si", 1.0, 0.5, 0.2113], ["Si", 0.1667, 0.8333, 0.2113], ["Si", 0.0, 0.0, 0.2113], ["Si", 0.1667, 0.3333, 0.2113], ["Si", 0.3333, 0.6667, 0.2113], ["Si", 0.3333, 0.1667, 0.2113], ["Si", 0.5, 0.5, 0.2113], ["Si", 0.6667, 0.8333, 0.2113], ["Si", 0.5, 1.0, 0.2113], ["Si", 0.6667, 0.3333, 0.2113], ["Si", 0.8333, 0.6667, 0.2113], ["Si", 0.8333, 0.1667, 0.2113], ["C", 0.1667, 0.6667, 0.2245], ["C", 0.3333, 0.0, 0.2245], ["C", 0.1667, 0.1667, 0.2245], ["C", 0.3333, 0.5, 0.2245], ["C", 0.5, 0.8333, 0.2245], ["C", 0.5, 0.3333, 0.2245], ["C", 0.6667, 0.6667, 0.2245], ["C", 0.8333, 0.0, 0.2245], ["C", 0.6667, 0.1667, 0.2245], ["C", 0.8333, 0.5, 0.2245], ["C", 0.0, 0.8333, 0.2245], ["C", 0.0, 0.3333, 0.2245], ["H", 0.1667, 0.6667, 0.247], ["H", 0.3333, 0.0, 0.247], ["H", 0.1667, 0.1667, 0.247], ["H", 0.3333, 0.5, 0.247], ["H", 0.5, 0.8333, 0.247], ["H", 0.5, 0.3333, 0.247], ["H", 0.6667, 0.6667, 0.247], ["H", 0.8333, 0.0, 0.247], ["H", 0.6667, 0.1667, 0.247], ["H", 0.8333, 0.5, 0.247], ["H", 0.0, 0.8333, 0.247], ["H", 0.0, 0.3333, 0.247], ["O", 0.9026, 0.8941, 0.8444], ["O", 0.8707, 0.2224, 0.7991], ["O", 0.6728, 0.323, 0.6085], ["Ga", 0.1856, 0.1404, 0.9439], ["Ga", 0.2598, 0.575, 0.7482], ["O", 0.3695, 0.1769, 0.7505], ["O", 0.6659, 0.3285, 0.9649], ["Ga", 0.6808, 0.0291, 0.6252], ["O", 0.2598, 0.4059, 0.739], ["O", 0.6461, 0.8154, 0.8791], ["O", 0.4156, 0.4959, 0.8804], ["O", 0.0881, 0.7517, 0.761], ["Ga", 0.6919, 0.5811, 0.6965], ["O", 0.7186, 0.3152, 0.752], ["O", 0.1602, 0.8202, 0.9658], ["O", 0.1579, 0.1331, 0.6565], ["O", 0.1258, 0.8086, 0.6959], ["O", 0.3435, 0.004, 0.6537], ["O", 0.5163, 0.4881, 0.6107], ["Ga", 0.0064, 0.6064, 0.7874], ["O", 0.0286, 0.9968, 0.9639], ["Ga", 0.1551, 0.5285, 0.8426], ["Ga", 0.1626, 0.6608, 0.9461], ["O", 0.1146, 0.1949, 0.7781], ["O", 0.2015, 0.4289, 0.815], ["Ga", 0.0545, 0.3324, 0.7869], ["Ba", 0.4904, 0.6393, 0.6482], ["O", 0.3156, 0.69, 0.8581], ["O", 0.3329, 0.6836, 0.6103], ["Ba", 0.69, 0.9459, 0.8203], ["Ba", 0.6011, 0.431, 0.8403], ["O", 0.1009, 0.5522, 0.6675], ["Ga", 0.3018, 0.4878, 0.9522], ["O", 0.4702, 0.4997, 0.9652], ["Ba", 0.3282, 0.9489, 0.7784], ["O", 0.5051, 0.9977, 0.6086], ["Ga", 0.6627, 0.4597, 0.6294], ["O", 0.6657, 0.0759, 0.661], ["Ba", 0.1593, 0.8354, 0.8703], ["O", 0.6466, 0.7225, 0.6946], ["O", 0.3195, 0.6621, 0.9674], ["Ga", 0.2307, 0.4246, 0.8934], ["Ga", 0.393, 0.5509, 0.8024], ["O", 0.2213, 0.5335, 0.9227], ["Ga", 0.3297, 0.163, 0.6424], ["O", 0.8483, 0.6286, 0.7992], ["Ga", 0.2274, 0.7182, 0.6872], ["Ga", 0.3405, 0.8528, 0.6294], ["O", 0.8131, 0.6422, 0.6102], ["Ga", 0.0233, 0.79, 0.7276], ["O", 0.4013, 0.6711, 0.7749], ["O", 0.9964, 0.5014, 0.6093], ["O", 0.8501, 0.6819, 0.9635], ["Ba", 0.8565, 0.3921, 0.6952], ["O", 0.0142, 0.9602, 0.7315], ["O", 0.0163, 0.5028, 0.966], ["O", 0.3091, 0.7008, 0.7199], ["Ga", 0.4791, 0.6738, 0.864], ["Ba", 0.5888, 0.9107, 0.7127], ["Ba", 0.8639, 0.3631, 0.9229], ["O", 0.3176, 0.1748, 0.6062], ["O", 0.5916, 0.0068, 0.776], ["Ga", 0.5196, 0.173, 0.9436], ["O", 0.864, 0.1244, 0.7418], ["O", 0.1599, 0.345, 0.6105], ["O", 0.8465, 0.1662, 0.6083], ["O", 0.7594, 0.6026, 0.874], ["Ga", 0.005, 0.8144, 0.9389], ["O", 0.0817, 0.3815, 0.8694], ["Ga", 0.944, 0.823, 0.811], ["O", 0.8462, 0.6273, 0.7214], ["Ga", 0.661, 0.0071, 0.9489], ["O", 0.348, 0.1712, 0.9657], ["O", 0.5126, 0.2912, 0.6563], ["O", 0.1388, 0.9265, 0.816], ["O", 0.1669, 0.3122, 0.9669], ["Ga", 0.0466, 0.1702, 0.6305], ["Ba", 0.6452, 0.5852, 0.9238], ["Ga", 0.952, 0.0318, 0.7596], ["O", 0.6571, 0.8458, 0.9635], ["O", 0.0014, 0.2722, 0.657], ["Ba", 0.1369, 0.1568, 0.8359], ["O", 0.1799, 0.8354, 0.6099], ["Ba", 0.6726, 0.6248, 0.7605], ["O", 0.9071, 0.848, 0.9105], ["Ga", 0.5483, 0.2661, 0.7321], ["O", 0.6317, 0.106, 0.9213], ["O", 0.4374, 0.4117, 0.7903], ["Ga", 0.81, 0.7935, 0.8765], ["Ga", 0.3103, 0.3003, 0.7624], ["O", 0.5577, 0.4313, 0.719], ["O", 0.8275, 0.1624, 0.9651], ["O", 0.5632, 0.1472, 0.706], ["Ga", 0.0734, 0.4416, 0.6355], ["O", 0.237, 0.2789, 0.9146], ["O", 0.351, 0.1755, 0.8598], ["Ga", 0.5268, 0.1277, 0.6682], ["O", 0.8528, 0.8952, 0.7865], ["O", 0.9935, 0.0055, 0.6098], ["Ba", 0.107, 0.2032, 0.7024], ["O", 0.4971, 0.0072, 0.967], ["Ga", 0.7515, 0.1746, 0.7663], ["Ba", 0.9937, 0.8098, 0.6473], ["O", 0.0602, 0.6903, 0.9185], ["O", 0.0634, 0.605, 0.8239], ["O", 0.5246, 0.2924, 0.9146], ["O", 0.6643, 0.8542, 0.6113], ["O", 0.3863, 0.7961, 0.6637], ["O", 0.7575, 0.5421, 0.6635], ["Ga", 0.35, 0.1988, 0.8969], ["O", 0.5367, 0.6509, 0.8277], ["O", 0.0716, 0.4885, 0.7667], ["O", 0.2234, 0.0291, 0.917]]}, "definitions": "The barrier for holes is the channel's valence edge less the insulator's, and that for electrons is the insulator's conduction edge less the channel's. By our own rule, the glass's valence edge passes over one filled level for every 20 anions, which in oxides usually puts it 0.2 to 0.7 eV under the highest, and with nitrogen can put it further. Its conduction edge passes over up to as many empty levels that are spread over fewer than ten atoms.", "run_times": ["r²SCAN and HSE06 on the channel's crystal (8 atoms): 8 s on 16 vCPUs (Intel Xeon).", "melt, quench and vibrations of the glass with PET-MAD, 6 runs (113 atoms): 2,467 to 2,678 s each on 4 vCPUs (AMD EPYC).", "r²SCAN relaxation of the glass in the DFT code, 6 runs (113 atoms): 236 to 598 s each on 16 vCPUs (AMD EPYC, Intel Xeon).", "levels of the glass in the DFT code, once with HSE06 and twice with dielectric-dependent PBE0, 6 runs (113 atoms): 511 to 1,018 s each on 16 vCPUs (AMD EPYC, Intel Xeon).", "melt and quench of the insulator on the channel with PET-MAD, 10 runs (281 atoms): 653 to 2,136 s each on 16 vCPUs (AMD EPYC, Intel Xeon).", "r²SCAN relaxation of the stack in the DFT code, 10 runs (377 atoms): 212 to 512 s each on 16 vCPUs (Intel Xeon)."]}